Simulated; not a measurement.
{"formula": "LiBaBiSe3", "space_group": "P2_1/m", "property": "refractive index and optical absorption", "method": {"name": "r²SCAN with spin–orbit coupling, by independent particles, with the shift that would give HSE06's gap without the coupling, and without excitons, local fields or phonons", "program": "dft", "known_error": "In our tests it missed 15 measured gaps of compounds of Tl, Pb or Bi by 0.4 eV on average, mostly too low, and eight refractive indices were 4% too high."}, "notes": ["Each transition is smeared by 0.1 eV, which limits how well an onset is placed.", "The remaining notes are on the crystal's structure and ground state.", "Without spin–orbit coupling, the gap in r²SCAN+rVV10 of a compound of Pb, Bi or Po can be far wider than the real one, as it is in PbTe and Bi₂Te₃.", "With spin–orbit coupling a gap in r²SCAN+rVV10 is usually too narrow, so it needn't be nearer the real one than the gap without."], "caution": "Some of these results are doubtful; see the notes after them.", "structure": {"cell": {"a": 8.87, "b": 4.285, "c": 9.272, "beta": 104.97}, "sites": [["Li", "2e", 0.0881, 0.25, 0.0932], ["Ba", "2e", 0.1967, 0.25, 0.7462], ["Bi", "2e", 0.6735, 0.25, 0.6575], ["Se", "2e", 0.1071, 0.25, 0.3733], ["Se", "2e", 0.5525, 0.25, 0.328], ["Se", "2e", 0.7939, 0.25, 0.9803]], "relaxed_in": "r²SCAN+rVV10", "starting_structure": "a calculated one from the Alexandria database"}, "values": {"refractive_index_at_long_wavelengths": 2.97, "electronic_permittivity": 8.85, "refractive_index_at_589_nm": 3.7, "refractive_index_at_589_nm_by_polarisation": {"at 23° from a": 3.46, "at 38° from c": 3.71, "along b": 3.93}, "birefringence_at_long_wavelengths": 0.183, "birefringence_at_589_nm": 0.469, "abbe_number": null, "onset_of_direct_absorption_at_1_per_μm_eV": 1.56, "onset_above_band_gap_eV": 0.05, "onset_of_direct_absorption_at_10_per_μm_eV": 2.03, "direct_absorption_at_589_nm_per_μm": 15, "efficiency_of_an_ideal_solar_cell_0.5_μm_thick_by_direct_absorption_percent": 29.4}, "ground_state": {"method": "r²SCAN+rVV10", "program": "dft", "energy_above_hull_meV_per_atom": 18, "magnetic_order": "none"}, "notes_on_the_results": {"notes": ["Every transition is moved up by 0.28 eV, which without the coupling would make the least direct gap 2.10 eV, as in HSE06. The coupling narrows r²SCAN's least direct gap by 0.58 eV, to 1.24 eV, which the shift makes 1.52 eV. It narrows r²SCAN's band gap by 0.58 eV, and the same change turns the 2.10 eV in HSE06 into 1.52 eV.", "The absorption at 589 nm is rough: near that height above the edge, a sum on this k-mesh without the coupling is up to 40% off the converged absorption. The absorption that is given below without the coupling is the converged one.", "Some polarisation reaches 1 per μm at 1.52 eV, and at 1.65 eV all of them do, a spread of 0.12 eV. The first polarisation lies along b and the last at 31° from c, 90° apart.", "Up to 9 eV, the mean ε₂, smoothed by 0.1 eV, has peaks of 10 at 3.0 eV and 11 at 4.2 eV.", "Light of 589 nm lies above the direct gap, so the index there is the real part of a complex one, which we haven't tested and which can change fast with the wavelength. The mean index rises by 0.1387 from 656 to 486 nm, for an Abbe number of 19.4, which doesn't count, since the crystal absorbs at or near those wavelengths.", "Sunlight (AM1.5G) offers 28.4 mA/cm² above the band gap of 1.52 eV, of which a film 500 nm thick on a mirror, with no reflection at its front, absorbs 26.3. With only the radiative loss of a perfect absorber with that gap, a film's efficiency would be 29.4%.", "Without the coupling, by the same functional and shift, absorption would reach 1 per μm at 2.30 eV, which is 0.20 eV above its band gap of 2.10 eV; the spread between polarisations would be 0.35 eV; at 589 nm the absorption would be 0.26 per μm and the index 3.26; a film's efficiency would be 15.9%."]}, "run_times": {"this_property": ["r²SCAN single point, 2 runs (12 atoms): 11 s (30 k-points) and 42 s (120 k-points) on 4 vCPUs (Intel Xeon).", "r²SCAN single point with band energies (12 atoms, 30 k-points, bands at 85 k-points): 11 s on 16 vCPUs (Intel Xeon).", "r²SCAN single point with band energies, 3 runs (12 atoms, 30 k-points): from 15 s (bands at 11 k-points) to 27 s (bands at 26 k-points) on 4 vCPUs (Intel Xeon), summing to 61 s.", "HSE06 single point with band energies (12 atoms, 30 k-points, bands at 8 k-points): 29 s on 16 vCPUs (Intel Xeon).", "r²SCAN+SOC single point with band energies (12 atoms, 30 k-points, with a search for the band edges over many further k-points): 36 s on 16 vCPUs (Intel Xeon).", "r²SCAN+SOC single point with independent-particle optics (12 atoms, 80 k-points, 640-point k-mesh for the optics, 294 bands): 11 min on 16 vCPUs (Intel Xeon).", "r²SCAN single point with independent-particle optics (12 atoms, 80 k-points, 640-point k-mesh for the optics, 147 bands): 69 s on 16 vCPUs (Intel Xeon).", "r²SCAN single point with independent-particle optics (12 atoms, 48 k-points, 147 bands, k·p interpolation between the k-points): 1.7 min on 4 vCPUs (Intel Xeon).", "Together these used 3.9 vCPU-hours."]}}